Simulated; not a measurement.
{"conductor": "Cu (fcc)", "boundary": "Σ3 (111)[1-10] symmetric tilt boundary (the coherent twin)", "disorientation_deg": 60.0, "guest": "Zn", "series": ["The resistance that guests add to the Σ3 (111)[1-10] symmetric tilt boundary of Cu (fcc)", "The resistance that Zn adds to conductors' grain boundaries"], "method": "Landauer transmission at zero bias between two semi-infinite perfect crystals, from plane-wave PAW DFT in our DFT code, in r²SCAN, PBEsol and LAK (the meta-GGA of Lebeda, Aschebrock and Kümmel), all on one structure. The junction's potential comes from a slab of 69 atoms, with about 15 Å or more of each crystal, k-points that span 38 Å or more, a Gaussian smearing of 0.1 eV and no search for lower electronic states. Each crystal's potential comes from a bulk run of its own. The plane waves fade out smoothly around 450 eV in r²SCAN, 360 eV in PBEsol and 570 eV in LAK. The conductance per area, G, is averaged over the electrons' energies at 300 K, with the atoms at rest, and is summed over 3,756 inequivalent k-points in r²SCAN, which the program refined. With G₁ and G₂ the perfect crystals' ballistic conductances, the specific resistance is 1/G − (1/G₁ + 1/G₂)/2, a formula that takes the arriving electrons' directions to be randomised. 1 fΩ m² is 10⁻¹⁵ Ω m². Those sizes and methods are of the cell with 6.02 guests per nm². The clean boundary has the same cutoffs, in its own repeat.", "structure_found_by": "The clean boundary is flat, ordered and at 0 K. 3,379 trials on interatomic potentials, ranked by the learned potential PET-MAD, proposed its forms. r²SCAN relaxed the best in a periodic bicrystal, whose boundaries are about 12 Å apart, and this is the lowest that ended soundly, or the simplest that ties with it. It was then set between two perfect crystals at r²SCAN's lattice, which were held at the offset of that bicrystal's grains, and r²SCAN relaxed the 19 Å between them again, in a slab with about 7 Å or more of each. At 1.51 guests per nm², a learned potential proposed the guest's sites, r²SCAN relaxed 2 of them, and the lowest sound one was taken. Each denser cell starts from that site in a smaller repeat, with no new search, so it needn't be the lowest form at its coverage, and whether it would form wasn't calculated. Every cell was relaxed as a bicrystal with guests at one of its two boundaries, whose grains could part and slide, and then between perfect crystals as the clean one was. The guests are an ordered array, and not a random one. The dilute guest had no moment over 0.1 μB, so no cell has spin.", "tests": "On 15 ordered grain boundaries in 11 conductors, 25 Å of each crystal in the slab changed the resistance by at most 0.5%. Relaxing a region about 10 Å thicker around each of those boundaries changed its resistance by at most 2%. As a second code, SIESTA with TBtrans repeated 200 of our smaller ordered boundaries in PBEsol, on the same structures and by the same formula. Of those, 95 had a guest, and 183 were drawn at random. It gave no result on 2 more. Our DFT code's whole resistance differed from SIESTA's by a median 1.3%, and by at most 20%. In seven null tests, in which the guest was the host's own atom in a shaken supercell, the resistance came within 1.5% of the clean boundary's, and our margin for a real change is twice that. Without the refined run, what the guests add in the main method moved by a median 0.2% of the clean boundary's resistance, and by at most 3%, in 51 cells of 19 cases. A null test at copper's coherent twin was then 3.6% off, so without that run the margin is 7% at a boundary that reflects under a tenth.", "lab_check": "We found no usable measurement of what a known amount of an impurity adds to a boundary's resistance. On elemental metals' clean boundaries this method missed its lab check, as in earlier studies, since real polycrystals resisted up to several times as much.", "the_dilute_site": {"about": "In r²SCAN, PBEsol and RPBE, on r²SCAN's structures, scaled to each method's lattice, at a fixed length and at 0 K. A negative energy favours the boundary over the guest's lowest site in the bulk. In 20 tests, twice the area moved such an energy by about 0.04 eV on average (3 to 6% of the mean size), and by 0.2 eV at most. The lab check above isn't of these energies.", "sort": "in place of Cu", "distance_from_the_boundary's_plane_A": 0.0, "segregation_energy_eV": {"r²SCAN": 0.0, "PBEsol": -0.01, "RPBE": 0.0}}, "by_coverage": [{"guests_per_nm2": 1.51, "guests'_spacing_along_their_rows_and_between_those_A": [8.8, 7.6], "doubts": ["Some of these results are doubtful; see the notes after them."], "results": {"r²SCAN": {"specific_resistance_fOhm_m2": 0.0194, "conductance_per_fOhm_m2": 1.092, "perfect_crystal's_ballistic_conductance_per_fOhm_m2": 1.12, "percent_of_channels_reflected": 2.12, "program's_estimate_of_the_k_sum's_error_in_the_conductance_percent": 0.6}, "PBEsol": {"specific_resistance_fOhm_m2": 0.0207, "conductance_per_fOhm_m2": 1.089, "perfect_crystal's_ballistic_conductance_per_fOhm_m2": 1.11, "percent_of_channels_reflected": 2.25, "program's_estimate_of_the_k_sum's_error_in_the_conductance_percent": 0.4}, "LAK": {"specific_resistance_fOhm_m2": 0.0197, "conductance_per_fOhm_m2": 1.091, "perfect_crystal's_ballistic_conductance_per_fOhm_m2": 1.12, "percent_of_channels_reflected": 2.15, "program's_estimate_of_the_k_sum's_error_in_the_conductance_percent": 0.3}}, "clean_boundary's_specific_resistance_fOhm_m2": {"r²SCAN": 0.0251, "PBEsol": 0.0267, "LAK": 0.0257}, "added_resistance_fOhm_m2": {"r²SCAN": -0.0057, "PBEsol": -0.006, "LAK": -0.0059}, "added_as_percent_of_the_clean": {"r²SCAN": -23, "PBEsol": -22, "LAK": -23}, "agreement": "All 3 methods with a value have it lower the resistance, by 22% to 23%.", "in_r²SCAN": {"guest's_neighbours_within_1.25_times_its_shortest_bonds_A": {"Cu": [2.54, 2.54, 2.54, 2.54, 2.54, 2.54, 2.55, 2.55, 2.55, 2.55, 2.55, 2.55]}, "widening_over_the_clean_boundary_A": 0.01, "grains'_slide_from_the_start_A": 0.0, "largest_change_in_a_distance_under_3.5_A_from_the_start_A": 0.0, "guest's_Bader_charge_e": 0.24}, "notes_on_the_results": {"doubts": ["In r²SCAN and PBEsol and LAK this cell or the clean one lacks the second, refined self-consistent run, so their difference is less sure."]}}, {"guests_per_nm2": 3.01, "guests'_spacing_along_their_rows_and_between_those_A": [5.1, 6.6], "doubts": ["Some of these results are doubtful; see the notes after them."], "results": {"r²SCAN": {"specific_resistance_fOhm_m2": 0.0282, "conductance_per_fOhm_m2": 1.082, "perfect_crystal's_ballistic_conductance_per_fOhm_m2": 1.12, "percent_of_channels_reflected": 3.05, "program's_estimate_of_the_k_sum's_error_in_the_conductance_percent": 0.1}, "PBEsol": {"specific_resistance_fOhm_m2": 0.0285, "conductance_per_fOhm_m2": 1.08, "perfect_crystal's_ballistic_conductance_per_fOhm_m2": 1.11, "percent_of_channels_reflected": 3.08, "program's_estimate_of_the_k_sum's_error_in_the_conductance_percent": 0.1}, "LAK": {"specific_resistance_fOhm_m2": 0.0289, "conductance_per_fOhm_m2": 1.081, "perfect_crystal's_ballistic_conductance_per_fOhm_m2": 1.12, "percent_of_channels_reflected": 3.12, "program's_estimate_of_the_k_sum's_error_in_the_conductance_percent": 0.2}}, "clean_boundary's_specific_resistance_fOhm_m2": {"r²SCAN": 0.0251, "PBEsol": 0.0267, "LAK": 0.0257}, "added_resistance_fOhm_m2": {"r²SCAN": 0.0031, "PBEsol": 0.0019, "LAK": 0.0032}, "added_as_percent_of_the_clean": {"r²SCAN": 12, "PBEsol": 7, "LAK": 12}, "agreement": "All 3 methods with a value have it raise the resistance, by 7% to 12%.", "in_r²SCAN": {"guest's_neighbours_within_1.25_times_its_shortest_bonds_A": {"Cu": [2.53, 2.53, 2.54, 2.54, 2.54, 2.54, 2.55, 2.55, 2.55, 2.55, 2.55, 2.55]}, "widening_over_the_clean_boundary_A": 0.03, "grains'_slide_from_the_start_A": 0.0, "largest_change_in_a_distance_under_3.5_A_from_the_start_A": 0.08, "guest's_Bader_charge_e": 0.24}, "notes_on_the_results": {"doubts": ["In r²SCAN and PBEsol and LAK this cell or the clean one lacks the second, refined self-consistent run, so their difference is less sure."]}}, {"guests_per_nm2": 6.02, "guests'_spacing_along_their_rows_and_between_those_A": [4.4, 3.8], "doubts": ["Some of these results are doubtful; see the notes after them."], "results": {"r²SCAN": {"specific_resistance_fOhm_m2": 0.0462, "conductance_per_fOhm_m2": 1.061, "perfect_crystal's_ballistic_conductance_per_fOhm_m2": 1.12, "percent_of_channels_reflected": 4.9, "program's_estimate_of_the_k_sum's_error_in_the_conductance_percent": 0.2}, "PBEsol": {"specific_resistance_fOhm_m2": 0.0457, "conductance_per_fOhm_m2": 1.061, "perfect_crystal's_ballistic_conductance_per_fOhm_m2": 1.11, "percent_of_channels_reflected": 4.85, "program's_estimate_of_the_k_sum's_error_in_the_conductance_percent": 0.2}, "LAK": {"specific_resistance_fOhm_m2": 0.0476, "conductance_per_fOhm_m2": 1.059, "perfect_crystal's_ballistic_conductance_per_fOhm_m2": 1.12, "percent_of_channels_reflected": 5.04, "program's_estimate_of_the_k_sum's_error_in_the_conductance_percent": 0.1}}, "clean_boundary's_specific_resistance_fOhm_m2": {"r²SCAN": 0.0251, "PBEsol": 0.0267, "LAK": 0.0257}, "added_resistance_fOhm_m2": {"r²SCAN": 0.021, "PBEsol": 0.0191, "LAK": 0.0219}, "added_as_percent_of_the_clean": {"r²SCAN": 84, "PBEsol": 72, "LAK": 85}, "agreement": "All 3 methods with a value have it raise the resistance, by 72% to 85%.", "in_r²SCAN": {"guest's_neighbours_within_1.25_times_its_shortest_bonds_A": {"Cu": [2.53, 2.53, 2.53, 2.53, 2.53, 2.53, 2.56, 2.56, 2.56, 2.56, 2.56, 2.56]}, "widening_over_the_clean_boundary_A": 0.05, "grains'_slide_from_the_start_A": 0.0, "largest_change_in_a_distance_under_3.5_A_from_the_start_A": 0.07, "guest's_Bader_charge_e": 0.23}, "notes_on_the_results": {"doubts": ["In r²SCAN and PBEsol and LAK this cell or the clean one lacks the second, refined self-consistent run, so their difference is less sure."]}}], "the_boundary": {"about": "In r²SCAN, for the clean boundary in the periodic bicrystal. A bond joins atoms within 3.05 Å. An atom is disturbed if its neighbours lie, as a root mean square, over a tenth of the shortest bond from their places in either grain. So small an energy is sensitive to the k-points. ", "lattice_constants_A": [3.576, 3.576, 3.576], "energy_J_m2": 0.024, "excess_volume_A3_per_A2": 0.0, "repeat's_area_A2": 5.5, "the_boundary's_plane_is": "a mirror", "disturbed_atoms_per_nm2": 18.1, "net_bonds_missing_per_nm2": 0.0, "shortest_distances_A": {"bicrystal": {"Cu–Cu": 2.53}, "bulk": {"Cu–Cu": 2.53}}}, "structure_at_6.02_guests_per_nm2": {"guest's_place_among_the_atoms_between_counted_from_0": 14, "repeat_in_the_plane_A": [[3.7926, 2.1896, 0.0], [-3.7926, 2.1896, 0.0]], "lower_crystal": {"fills_the_heights_below_A": 3.09, "vectors_A": [[1.2642, -2.1896, 0.0], [2.5284, 0.0, 0.0], [1.2642, -0.7299, 2.0644]], "atoms_A": [["Cu", -0.011, 2.198, 6.186]]}, "atoms_between_A": [["Cu", -1.275, 2.928, 4.122], ["Cu", 1.253, 2.928, 4.122], ["Cu", -0.011, 0.738, 4.122], ["Cu", -2.54, 2.198, 6.182], ["Cu", -0.011, 2.198, 6.185], ["Cu", 2.517, 2.198, 6.185], ["Cu", -0.01, 3.658, 8.249], ["Cu", 1.253, 1.466, 8.249], ["Cu", -1.277, 1.469, 8.249], ["Cu", 1.253, 2.923, 10.312], ["Cu", -1.271, 2.93, 10.312], ["Cu", -0.015, 0.741, 10.312], ["Cu", -0.011, 2.198, 12.406], ["Cu", 2.517, 2.198, 12.406], ["Zn", -2.539, 2.198, 12.406], ["Cu", 1.253, 2.923, 14.501], ["Cu", -0.016, 0.741, 14.501], ["Cu", -1.271, 2.93, 14.501], ["Cu", -0.01, 3.659, 16.564], ["Cu", 1.252, 1.466, 16.564], ["Cu", -1.277, 1.469, 16.564], ["Cu", -0.012, 2.198, 18.628], ["Cu", 2.516, 2.198, 18.628], ["Cu", -2.541, 2.198, 18.63], ["Cu", -1.276, 2.928, 20.691], ["Cu", -0.012, 0.739, 20.691], ["Cu", 1.252, 2.928, 20.691]], "upper_crystal": {"fills_the_heights_above_A": 21.723, "vectors_A": [[-1.2642, 2.1896, 0.0], [-2.5284, 0.0, 0.0], [-1.2642, 0.7299, 2.0644]], "atoms_A": [["Cu", -0.012, 2.198, 18.626]]}}, "notes_on_the_results": {"doubts": ["In r²SCAN the guest hardly binds to this boundary, if at all, so it wouldn't gather there. Its site lies 0.0 Å from the plane."]}, "run_times": ["r²SCAN relaxation between two leads, in our DFT code, 2 runs (15 to 45 atoms): 8 to 55 s each on 16 vCPUs (AMD EPYC, AMD EPYC 9R45).", "r²SCAN relaxation of a bicrystal and its third vector, in our DFT code (144 atoms): 195 s on 32 vCPUs (AMD EPYC 9755).", "r²SCAN relaxation of a bicrystal and its third vector, in our DFT code (144 atoms): 11 s on one H200.", "r²SCAN relaxation between two leads, in our DFT code, 2 runs (90 to 180 atoms): 99 to 276 s each on 32 vCPUs (AMD EPYC 9755, Intel Xeon).", "r²SCAN transmission in our DFT code, 2 runs (138 to 276 atoms): 4,414 to 5,077 s each on 32 vCPUs (AMD EPYC, AMD EPYC 9755).", "PBEsol transmission in our DFT code, 2 runs (138 to 276 atoms): 3,834 to 6,781 s each on 32 vCPUs (Intel Xeon).", "LAK transmission in our DFT code, 2 runs (138 to 276 atoms): 4,873 to 7,054 s each on 32 vCPUs (AMD EPYC, Intel Xeon).", "r²SCAN transmission in our DFT code, 2 runs (23 to 69 atoms): 49 to 2,828 s each on 16 vCPUs (AMD EPYC, Intel Xeon).", "PBEsol transmission in our DFT code, 2 runs (23 to 69 atoms): 35 to 3,750 s each on 16 vCPUs (Intel Xeon, Intel Xeon Platinum 8488C).", "LAK transmission in our DFT code, 2 runs (23 to 69 atoms): 79 to 3,347 s each on 16 vCPUs (Intel Xeon, Intel Xeon 6975P-C).", "r²SCAN relaxation of a bicrystal and its third vector, in our DFT code, 4 runs (36 to 72 atoms): 10 to 159 s each on 16 vCPUs (AMD EPYC, AMD EPYC 9755, Intel Xeon 6975P-C)."]}